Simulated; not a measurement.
{"material": "Y₃Au₂ on SiGe(001)", "family": "metallic compounds on silicon and germanium", "design": {"semiconductor": "SiGe", "face": "(001)", "contact": "Y3Au2"}, "name": "Y₃Au₂ on SiGe(001)", "semiconductor": "SiGe", "semiconductor_face": "(001)", "contact": "Y3Au2", "contact_structure": "relaxed from COD 2018283", "contact_space_group": "P4/mbm", "spin": "none, so any magnetic order is left out", "terminating_element": null, "segregated_element": null, "method": "Periodic cells of alternating semiconductor and contact, each with two interfaces and its own orientation of the contact, which takes the strain. The learned potential PET-MAD chose each cell's endings and arrangement. Our DFT code then relaxed all but the semiconductor's middle in r²SCAN (PAW, 480 eV). A barrier joins r²SCAN's Fermi level to the bulk's HSE06 band edges through the electrostatic potential in that middle, with spin–orbit coupling in the valence edge. It and the interface energy are means of the cell's two interfaces. The interface energy is against the bulk semiconductor and the strained contact, whose strain energy is the learned potential's, at the chemical potentials given, and against the pure element for any added atoms. A relaxation has settled once its forces are under 0.12 eV/Å and the next step promises under 0.03 eV, or once they are under 0.35 eV/Å and two steps have gained under 0.03 eV.", "check_against_measurements": {"summary": "This method failed its comparison with measurements on such contacts. Against published barriers of 12 compound contacts on Si and Ge, half of them sputtered nitrides and most with one reading, it was 0.30 eV off (root mean square). The difference between two contacts was 0.36 eV off, which is worse than the 0.26 eV of predicting none, and had the right sign in only 7 of 18 pairs that differ by 0.2 eV or more. Three of the nitrides, including the worst miss, had an amorphous layer at the interface, which the calculation lacks, but it fails without them too. SiGe and interface energies are unchecked. So these values are this method's, and aren't known to be a real contact's.", "properties": {}}, "notes": ["every interface is clean and at 0 K; the search lets the outer 3 to 4 Å of each crystal mix, which for a reactive metal can take up most or all of the contact, as that may be only 11 Å thick", "the search is short and can miss the lowest arrangement, and the barriers have no image lowering or band bending", "the k-mesh is shifted to leave out the zone's centre, so states at a band's very edge aren't sampled; a negative barrier means that the Fermi level lies in the band, and its size is rough", "VASP supplied the band edges' small steps from the k-mesh to the true extrema, and the spin–orbit shift", "SiGe is an ordered crystal, which stands for the alloy with equal parts"], "caution": "Some of these results are doubtful; see the notes after them.", "electron_barrier_eV": 0.44, "hole_barrier_eV": 0.6, "hse06_band_gap_eV": 1.03, "interface_energy_J_per_m2": -0.95, "values_are": "means over the cells", "cells_without_a_result": 0, "barrier_standard_error_eV": 0.25, "barrier_standard_error_is": "from these cells' scatter", "chemical_potentials_against_the_elements_eV": {"Si": 0.01, "Ge": 0.01, "Y": -0.65, "Au": -0.98}, "cells": [{"contact_face": "(001)", "contact_strains_percent": [-3.5, -3.5], "area_angstrom2": 61.5, "formula": "Au12Ge44Si40Y22", "electron_barrier_eV": 0.69, "hole_barrier_eV": 0.35, "interface_energy_J_per_m2": -1.17, "k_mesh": [4, 4, 1], "largest_force_eV_per_angstrom": 0.103, "relaxation_settled": true, "thickest_mixed_layer_angstrom": 2.0, "contact_atoms": 34, "contact_atoms_over_3.6_angstrom_from_the_semiconductors": 6, "structure_from_the_learned_potential": {"lattice_angstrom": [[7.841, 0.0, 0.0], [0.0, 7.841, 0.0], [1.239, -1.972, 42.647]], "species": ["Au", "Au", "Au", "Au", "Y", "Y", "Ge", "Ge", "Ge", "Ge", "Y", "Y", "Y", "Y", "Ge", "Ge", "Si", "Si", "Si", "Si", "Ge", "Ge", "Ge", "Ge", "Si", "Si", "Si", "Si", "Ge", "Ge", "Ge", "Ge", "Si", "Si", "Si", "Si", "Ge", "Ge", "Ge", "Ge", "Si", "Si", "Si", "Si", "Ge", "Ge", "Ge", "Ge", "Si", "Si", "Si", "Si", "Ge", "Ge", "Ge", "Ge", "Si", "Si", "Si", "Si", "Ge", "Ge", "Ge", "Ge", "Si", "Si", "Si", "Si", "Ge", "Ge", "Ge", "Ge", "Si", "Si", "Si", "Si", "Ge", "Ge", "Ge", "Ge", "Si", "Si", "Si", "Si", "Ge", "Ge", "Ge", "Ge", "Si", "Si", "Y", "Y", "Y", "Y", "Ge", "Ge", "Si", "Si", "Y", "Y", "Au", "Au", "Au", "Au", "Y", "Y", "Y", "Y", "Au", "Au", "Au", "Au", "Y", "Y", "Y", "Y", "Y", "Y"], "cartesian_positions_angstrom": [[7.278, 6.664, -17.429], [3.359, 5.098, -17.424], [5.665, 2.775, -17.433], [1.743, 1.146, -17.442], [0.582, 3.916, -16.747], [4.502, 7.848, -16.749], [3.408, 2.861, -16.097], [7.331, 1.056, -16.095], [5.604, 5.03, -16.042], [1.681, 6.736, -16.046], [1.957, 1.297, -14.188], [5.881, 2.627, -14.185], [3.246, 5.27, -14.061], [7.168, 6.499, -14.054], [4.597, 0.032, -13.684], [0.678, 3.896, -13.678], [0.744, 0.063, -11.816], [4.664, 3.872, -11.816], [3.266, 7.842, -11.68], [7.184, 3.932, -11.676], [7.824, 5.954, -10.471], [3.905, 5.823, -10.47], [0.035, 1.964, -10.405], [3.957, 1.97, -10.407], [1.947, 5.784, -9.055], [5.867, 5.99, -9.054], [1.989, 2.054, -9.01], [5.909, 1.877, -9.009], [5.888, 3.938, -7.71], [1.967, 7.832, -7.711], [1.951, 3.928, -7.557], [5.872, 7.843, -7.555], [3.954, 3.929, -6.249], [3.883, -0.003, -6.239], [-0.037, 3.926, -6.239], [0.034, -0.006, -6.248], [3.921, 5.881, -4.852], [3.921, 1.96, -4.852], [0.0, 5.881, -4.852], [0.0, 1.96, -4.852], [5.881, 1.96, -3.465], [5.881, 5.881, -3.465], [1.96, 1.96, -3.465], [1.96, 5.881, -3.465], [5.881, 3.921, -2.079], [5.881, 0.0, -2.079], [1.96, 3.921, -2.079], [1.96, 0.0, -2.079], [0.0, 0.0, -0.693], [0.0, 3.921, -0.693], [3.921, 0.0, -0.693], [3.921, 3.921, -0.693], [0.0, 1.96, 0.693], [0.0, 5.881, 0.693], [3.921, 1.96, 0.693], [3.921, 5.881, 0.693], [1.96, 5.881, 2.079], [1.96, 1.96, 2.079], [5.881, 5.881, 2.079], [5.881, 1.96, 2.079], [1.96, 0.0, 3.465], [1.96, 3.921, 3.465], [5.881, 0.0, 3.465], [5.881, 3.921, 3.465], [3.921, 3.921, 4.852], [3.921, 0.0, 4.852], [7.841, 3.921, 4.852], [7.841, 0.0, 4.852], [3.92, 5.888, 6.239], [3.922, 1.968, 6.243], [7.842, 5.871, 6.242], [7.84, 1.951, 6.239], [1.957, 1.956, 7.632], [5.877, 5.877, 7.631], [5.883, 1.956, 7.636], [1.962, 5.875, 7.636], [5.897, 3.92, 9.024], [1.977, 3.911, 9.026], [1.948, -0.002, 9.023], [5.868, 7.831, 9.024], [0.024, 4.196, 10.406], [3.947, 3.634, 10.409], [7.819, 0.245, 10.41], [3.897, 7.581, 10.411], [7.725, 2.274, 11.775], [3.808, 5.552, 11.779], [4.032, 1.622, 11.842], [0.113, 6.206, 11.842], [1.908, 1.933, 13.216], [5.834, 5.891, 13.215], [3.052, 7.207, 13.927], [6.968, 0.623, 13.928], [0.58, 4.421, 13.956], [4.495, 3.403, 13.96], [0.677, 6.971, 15.841], [4.597, 0.856, 15.848], [2.961, 4.778, 15.937], [6.879, 3.05, 15.937], [5.752, 5.891, 16.416], [1.833, 1.939, 16.423], [4.616, 3.14, 17.144], [0.693, 4.69, 17.137], [2.951, 6.986, 17.201], [6.875, 0.842, 17.199], [6.997, 3.224, 19.101], [4.478, 0.71, 19.086], [0.552, 7.113, 19.087], [3.066, 4.603, 19.102], [4.669, 3.015, 21.188], [6.802, 0.885, 21.187], [2.879, 6.938, 21.188], [0.747, 4.806, 21.194], [1.813, 1.945, 21.205], [5.729, 5.878, 21.207], [6.981, 3.199, 23.305], [4.493, 0.713, 23.304], [0.57, 7.107, 23.305], [3.06, 4.614, 23.308]]}, "structure_relaxed_in_r2scan": {"lattice_angstrom": [[7.841, 0.0, 0.0], [0.0, 7.841, 0.0], [1.242, -1.972, 42.574]], "species": ["Au", "Au", "Au", "Au", "Y", "Y", "Ge", "Ge", "Ge", "Ge", "Y", "Y", "Y", "Y", "Ge", "Ge", "Si", "Si", "Si", "Si", "Ge", "Ge", "Ge", "Ge", "Si", "Si", "Si", "Si", "Ge", "Ge", "Ge", "Ge", "Si", "Si", "Si", "Si", "Ge", "Ge", "Ge", "Ge", "Si", "Si", "Si", "Si", "Ge", "Ge", "Ge", "Ge", "Si", "Si", "Si", "Si", "Ge", "Ge", "Ge", "Ge", "Si", "Si", "Si", "Si", "Ge", "Ge", "Ge", "Ge", "Si", "Si", "Si", "Si", "Ge", "Ge", "Ge", "Ge", "Si", "Si", "Si", "Si", "Ge", "Ge", "Ge", "Ge", "Si", "Si", "Si", "Si", "Ge", "Ge", "Ge", "Ge", "Si", "Si", "Y", "Y", "Y", "Y", "Ge", "Ge", "Si", "Si", "Y", "Y", "Au", "Au", "Au", "Au", "Y", "Y", "Y", "Y", "Au", "Au", "Au", "Au", "Y", "Y", "Y", "Y", "Y", "Y"], "cartesian_positions_angstrom": [[7.28, 6.663, -17.472], [3.359, 5.098, -17.475], [5.654, 2.769, -17.479], [1.733, 1.15, -17.478], [0.57, 3.923, -16.734], [4.489, 7.839, -16.734], [3.433, 2.887, -16.074], [7.353, 1.033, -16.076], [5.573, 5.0, -16.03], [1.653, 6.76, -16.029], [1.955, 1.29, -14.176], [5.876, 2.631, -14.175], [3.257, 5.255, -14.059], [7.177, 6.507, -14.058], [4.607, 0.014, -13.7], [0.687, 3.907, -13.7], [0.74, 0.041, -11.804], [4.661, 3.884, -11.804], [3.289, 7.843, -11.681], [7.209, 3.922, -11.682], [7.832, 5.945, -10.459], [3.912, 5.821, -10.458], [0.031, 1.942, -10.408], [3.952, 1.982, -10.408], [1.953, 5.775, -9.047], [5.873, 5.99, -9.047], [1.985, 2.057, -9.014], [5.905, 1.867, -9.014], [5.89, 3.931, -7.725], [1.97, 7.833, -7.725], [1.952, 3.925, -7.554], [5.873, 7.839, -7.554], [3.957, 3.926, -6.252], [3.885, -0.002, -6.241], [-0.036, 3.923, -6.241], [0.036, -0.004, -6.252], [3.921, 5.881, -4.852], [3.921, 1.96, -4.852], [0.0, 5.881, -4.852], [0.0, 1.96, -4.852], [5.881, 1.96, -3.465], [5.881, 5.881, -3.465], [1.96, 1.96, -3.465], [1.96, 5.881, -3.465], [5.881, 3.921, -2.079], [5.881, 0.0, -2.079], [1.96, 3.921, -2.079], [1.96, 0.0, -2.079], [0.0, 0.0, -0.693], [0.0, 3.921, -0.693], [3.921, 0.0, -0.693], [3.921, 3.921, -0.693], [0.0, 1.96, 0.693], [0.0, 5.881, 0.693], [3.921, 1.96, 0.693], [3.921, 5.881, 0.693], [1.96, 5.881, 2.079], [1.96, 1.96, 2.079], [5.881, 5.881, 2.079], [5.881, 1.96, 2.079], [1.96, 0.0, 3.465], [1.96, 3.921, 3.465], [5.881, 0.0, 3.465], [5.881, 3.921, 3.465], [3.921, 3.921, 4.852], [3.921, 0.0, 4.852], [7.841, 3.921, 4.852], [7.841, 0.0, 4.852], [3.918, 5.891, 6.247], [3.92, 1.971, 6.252], [7.841, 5.869, 6.252], [7.839, 1.949, 6.247], [1.955, 1.962, 7.644], [5.876, 5.874, 7.644], [5.883, 1.959, 7.649], [1.962, 5.877, 7.649], [5.91, 3.919, 9.051], [1.99, 3.916, 9.052], [1.924, 0.003, 9.04], [5.845, 7.832, 9.04], [0.04, 4.2, 10.436], [3.961, 3.632, 10.435], [7.791, 0.248, 10.425], [3.87, 7.583, 10.425], [7.738, 2.279, 11.808], [3.818, 5.552, 11.808], [4.048, 1.608, 11.876], [0.128, 6.223, 11.877], [1.914, 1.937, 13.267], [5.833, 5.892, 13.268], [3.08, 7.236, 13.902], [7.002, 0.592, 13.901], [0.561, 4.386, 13.92], [4.483, 3.441, 13.92], [0.73, 6.906, 15.85], [4.65, 0.922, 15.849], [2.908, 4.846, 15.939], [6.829, 2.98, 15.94], [5.756, 5.896, 16.339], [1.836, 1.931, 16.34], [4.587, 3.193, 17.152], [0.667, 4.634, 17.151], [2.972, 7.025, 17.246], [6.893, 0.8, 17.244], [6.98, 3.222, 19.062], [4.486, 0.729, 19.047], [0.564, 7.096, 19.047], [3.057, 4.603, 19.063], [4.645, 3.035, 21.134], [6.82, 0.862, 21.134], [2.9, 6.96, 21.133], [0.724, 4.787, 21.134], [1.806, 1.949, 21.166], [5.727, 5.873, 21.168], [6.973, 3.207, 23.276], [4.491, 0.712, 23.266], [0.572, 7.107, 23.265], [3.05, 4.611, 23.276]]}}, {"contact_face": "(100)", "contact_strains_percent": [2.5, -3.5], "area_angstrom2": 61.5, "formula": "Au10Ge36Si34Y22", "electron_barrier_eV": 0.19, "hole_barrier_eV": 0.84, "interface_energy_J_per_m2": -0.73, "k_mesh": [4, 4, 1], "largest_force_eV_per_angstrom": 0.103, "relaxation_settled": true, "thickest_mixed_layer_angstrom": 1.8, "contact_atoms": 32, "contact_atoms_over_3.6_angstrom_from_the_semiconductors": 12, "structure_from_the_learned_potential": {"lattice_angstrom": [[7.841, 0.0, 0.0], [0.0, 7.841, 0.0], [-1.987, 0.768, 36.725]], "species": ["Au", "Au", "Y", "Y", "Au", "Au", "Y", "Y", "Si", "Si", "Y", "Y", "Y", "Y", "Ge", "Ge", "Ge", "Ge", "Si", "Si", "Si", "Si", "Ge", "Ge", "Ge", "Ge", "Si", "Si", "Si", "Si", "Ge", "Ge", "Ge", "Ge", "Si", "Si", "Si", "Si", "Ge", "Ge", "Ge", "Ge", "Si", "Si", "Si", "Si", "Ge", "Ge", "Ge", "Ge", "Si", "Si", "Si", "Si", "Ge", "Ge", "Ge", "Ge", "Si", "Si", "Si", "Si", "Ge", "Ge", "Ge", "Ge", "Si", "Si", "Si", "Si", "Ge", "Ge", "Ge", "Ge", "Si", "Si", "Si", "Si", "Y", "Y", "Ge", "Ge", "Y", "Y", "Ge", "Ge", "Y", "Y", "Au", "Au", "Y", "Y", "Au", "Au", "Y", "Y", "Y", "Y", "Au", "Au", "Y", "Y"], "cartesian_positions_angstrom": [[5.89, 6.631, -15.592], [1.97, 6.631, -15.592], [3.93, 0.983, -15.323], [0.009, 0.983, -15.323], [1.964, 2.887, -13.966], [5.884, 2.887, -13.966], [3.928, 5.206, -13.791], [0.007, 5.206, -13.791], [3.923, 2.255, -12.608], [7.844, 2.255, -12.608], [1.966, 0.063, -12.07], [5.887, 0.063, -12.07], [1.967, 3.803, -10.993], [5.887, 3.803, -10.993], [3.927, 5.983, -10.796], [0.006, 5.983, -10.796], [3.927, 1.583, -10.274], [7.847, 1.583, -10.274], [5.888, 6.067, -9.232], [1.968, 6.067, -9.232], [5.886, 1.892, -8.886], [1.965, 1.892, -8.886], [5.887, 4.036, -7.712], [1.966, 4.036, -7.712], [5.878, 7.78, -7.556], [1.957, 7.78, -7.556], [3.925, 3.948, -6.3], [3.917, -0.019, -6.204], [0.004, 3.949, -6.3], [-0.003, -0.02, -6.203], [3.921, 5.881, -4.852], [3.921, 1.96, -4.852], [0.0, 5.881, -4.852], [0.0, 1.96, -4.852], [5.881, 1.96, -3.465], [5.881, 5.881, -3.465], [1.96, 1.96, -3.465], [1.96, 5.881, -3.465], [5.881, 3.921, -2.079], [5.881, 0.0, -2.079], [1.96, 3.921, -2.079], [1.96, 0.0, -2.079], [0.0, 0.0, -0.693], [0.0, 3.921, -0.693], [3.921, 0.0, -0.693], [3.921, 3.921, -0.693], [0.0, 1.96, 0.693], [0.0, 5.881, 0.693], [3.921, 1.96, 0.693], [3.921, 5.881, 0.693], [1.96, 5.881, 2.079], [1.96, 1.96, 2.079], [5.881, 5.881, 2.079], [5.881, 1.96, 2.079], [1.96, 0.0, 3.465], [1.96, 3.921, 3.465], [5.881, 0.0, 3.465], [5.881, 3.921, 3.465], [3.921, 3.921, 4.852], [3.921, 0.0, 4.852], [7.841, 3.921, 4.852], [7.841, 0.0, 4.852], [3.923, 5.873, 6.319], [3.918, 1.963, 6.181], [7.844, 5.873, 6.319], [7.838, 1.963, 6.181], [5.877, 1.997, 7.525], [1.956, 1.997, 7.525], [5.883, 5.859, 7.76], [1.963, 5.859, 7.76], [5.877, 0.165, 8.998], [1.957, 0.165, 8.998], [1.953, 3.754, 9.113], [5.874, 3.754, 9.113], [3.909, 3.087, 10.486], [7.83, 3.087, 10.486], [3.91, 0.593, 10.56], [7.83, 0.593, 10.56], [5.861, 6.085, 11.055], [1.94, 6.085, 11.055], [3.898, 4.428, 12.477], [7.819, 4.428, 12.477], [1.937, 2.113, 12.891], [5.858, 2.113, 12.891], [7.817, 7.677, 12.929], [3.896, 7.677, 12.929], [5.858, 5.782, 14.444], [1.937, 5.782, 14.444], [3.899, 3.47, 14.966], [7.818, 3.47, 14.966], [7.821, 0.7, 15.792], [3.901, 0.7, 15.792], [3.904, 5.695, 16.882], [7.824, 5.695, 16.882], [5.863, 3.36, 17.286], [1.942, 3.36, 17.285], [5.864, 7.249, 18.568], [1.943, 7.249, 18.568], [3.904, 1.704, 18.894], [7.824, 1.704, 18.894], [3.903, 4.624, 20.032], [7.824, 4.624, 20.032]]}, "structure_relaxed_in_r2scan": {"lattice_angstrom": [[7.841, 0.0, 0.0], [0.0, 7.841, 0.0], [-1.987, 0.837, 36.76]], "species": ["Au", "Au", "Y", "Y", "Au", "Au", "Y", "Y", "Si", "Si", "Y", "Y", "Y", "Y", "Ge", "Ge", "Ge", "Ge", "Si", "Si", "Si", "Si", "Ge", "Ge", "Ge", "Ge", "Si", "Si", "Si", "Si", "Ge", "Ge", "Ge", "Ge", "Si", "Si", "Si", "Si", "Ge", "Ge", "Ge", "Ge", "Si", "Si", "Si", "Si", "Ge", "Ge", "Ge", "Ge", "Si", "Si", "Si", "Si", "Ge", "Ge", "Ge", "Ge", "Si", "Si", "Si", "Si", "Ge", "Ge", "Ge", "Ge", "Si", "Si", "Si", "Si", "Ge", "Ge", "Ge", "Ge", "Si", "Si", "Si", "Si", "Y", "Y", "Ge", "Ge", "Y", "Y", "Ge", "Ge", "Y", "Y", "Au", "Au", "Y", "Y", "Au", "Au", "Y", "Y", "Y", "Y", "Au", "Au", "Y", "Y"], "cartesian_positions_angstrom": [[5.886, 6.58, -15.625], [1.966, 6.58, -15.625], [3.926, 0.902, -15.334], [0.006, 0.902, -15.334], [1.965, 2.901, -14.027], [5.885, 2.901, -14.027], [3.925, 5.222, -13.78], [0.005, 5.222, -13.78], [3.925, 2.246, -12.638], [7.845, 2.246, -12.638], [1.965, 0.058, -12.097], [5.886, 0.058, -12.097], [1.964, 3.81, -11.042], [5.884, 3.81, -11.042], [3.925, 5.974, -10.846], [0.004, 5.974, -10.846], [3.923, 1.592, -10.307], [7.844, 1.592, -10.307], [5.883, 6.045, -9.192], [1.962, 6.045, -9.192], [5.884, 1.902, -8.896], [1.963, 1.902, -8.896], [5.883, 4.035, -7.704], [1.962, 4.035, -7.704], [5.882, 7.796, -7.558], [1.961, 7.796, -7.558], [3.922, 3.95, -6.293], [3.921, -0.017, -6.2], [0.001, 3.95, -6.293], [0.001, -0.017, -6.2], [3.921, 5.881, -4.852], [3.921, 1.96, -4.852], [0.0, 5.881, -4.852], [0.0, 1.96, -4.852], [5.881, 1.96, -3.465], [5.881, 5.881, -3.465], [1.96, 1.96, -3.465], [1.96, 5.881, -3.465], [5.881, 3.921, -2.079], [5.881, 0.0, -2.079], [1.96, 3.921, -2.079], [1.96, 0.0, -2.079], [0.0, 0.0, -0.693], [0.0, 3.921, -0.693], [3.921, 0.0, -0.693], [3.921, 3.921, -0.693], [0.0, 1.96, 0.693], [0.0, 5.881, 0.693], [3.921, 1.96, 0.693], [3.921, 5.881, 0.693], [1.96, 5.881, 2.079], [1.96, 1.96, 2.079], [5.881, 5.881, 2.079], [5.881, 1.96, 2.079], [1.96, 0.0, 3.465], [1.96, 3.921, 3.465], [5.881, 0.0, 3.465], [5.881, 3.921, 3.465], [3.921, 3.921, 4.852], [3.921, 0.0, 4.852], [7.841, 3.921, 4.852], [7.841, 0.0, 4.852], [3.925, 5.874, 6.29], [3.917, 1.96, 6.204], [7.845, 5.874, 6.29], [7.837, 1.96, 6.204], [5.876, 1.972, 7.559], [1.956, 1.972, 7.559], [5.886, 5.873, 7.702], [1.965, 5.873, 7.702], [5.879, 0.129, 9.036], [1.958, 0.129, 9.036], [1.954, 3.785, 9.088], [5.874, 3.785, 9.088], [3.91, 3.171, 10.491], [7.831, 3.171, 10.491], [3.913, 0.63, 10.61], [7.833, 0.63, 10.61], [5.859, 6.06, 11.096], [1.938, 6.06, 11.096], [3.898, 4.467, 12.502], [7.819, 4.467, 12.502], [1.934, 2.116, 12.883], [5.854, 2.116, 12.883], [7.809, 7.674, 12.925], [3.888, 7.674, 12.925], [5.859, 5.786, 14.498], [1.938, 5.785, 14.498], [3.899, 3.48, 14.949], [7.82, 3.48, 14.949], [7.822, 0.723, 15.767], [3.901, 0.723, 15.767], [3.9, 5.699, 16.911], [7.82, 5.699, 16.911], [5.86, 3.304, 17.221], [1.94, 3.304, 17.221], [5.861, 7.31, 18.558], [1.94, 7.31, 18.558], [3.901, 1.737, 18.904], [7.822, 1.737, 18.904], [3.899, 4.63, 19.977], [7.82, 4.63, 19.977]]}}], "notes_on_the_results": {"notes": ["the chemical potentials given are in the middle of the range that the two crystals allow; the search could add or remove atoms at those, as if from a reservoir, and the interface energy includes what that gained; had the two crystals been their only source, with pure elements left over, the same cells would give about −0.5 J/m², or less if those elements reacted in turn", "in all of its cells the two crystals have mixed, so the interface isn't abrupt: the barrier there is that of the mixed layer found, and not of the contact's own crystal and face, and the interface energy includes the heat of that reaction, as far as this thin cell and short search let it go"]}, "run_times": ["structure search with the learned potential PET-MAD, 3 runs (102 to 144 atoms): 466 to 677 s each on 16 vCPUs (AMD EPYC).", "r²SCAN relaxation in our DFT code, 2 runs (102 to 118 atoms): 70 to 121 s each on 16 vCPUs (AMD EPYC, Intel Xeon).", "r²SCAN single point in our DFT code (118 atoms): 864 s on 16 vCPUs (Intel Xeon).", "r²SCAN single point in our DFT code (102 atoms): 198 s on 16 vCPUs (Intel Xeon)."]}